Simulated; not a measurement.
{"formula": "Ca2Bi", "space_group": "P4/nmm", "property": "electric field gradients and quadrupole couplings", "method": {"name": "r²SCAN+rVV10", "program": "dft", "known_error": "In our tests on 74 crystals, none a known magnet or with a U, 83 quadrupole couplings lay typically 10% from the measured ones, but small ones can be far off, and in four salts with nearly degenerate d orbitals Fe's Mössbauer splittings were mostly 1.6 to 3 times too large."}, "notes": ["The gradients are for atoms at rest. Vzz is the tensor's principal value of largest size. A coupling is the size of eQVzz/h, for the isotope's tabulated quadrupole moment Q (Stone, IAEA, INDC(NDS)-0833, 2021, and for Bi arXiv:2503.19488). A site's number counts its element's sites in the structure's order. The gradients are calculated with harder PAW data than usual, which can change the gradients at elements other than Bi by about a tenth.", "Spin–orbit coupling is left out, which can move the gradients at and beside Bi. In our tests it moved some heavy elements' by next to nothing, and Bi's in Bi₂Se₃ by over half.", "The gradients are those of the magnetic state, whose order, uneven filling of the orbitals or slight distortion can give a site a gradient or an asymmetry that the structure's symmetry forbids. Where it makes a site's atoms differ, the largest is given. An NQR line leaves out the hyperfine field of that order, which would split it."], "caution": "Some of these results are doubtful; see the notes after them.", "values": {"sites": {"Ca1": {"Vzz_1e21_V_per_m2": -1.52, "asymmetry": 0.0, "isotope": "43Ca", "quadrupole_coupling_size_MHz": 1.5, "highest_NQR_line_MHz": 0.322}, "Ca2": {"Vzz_1e21_V_per_m2": -1.2, "asymmetry": 0.0, "isotope": "43Ca", "quadrupole_coupling_size_MHz": 1.18, "highest_NQR_line_MHz": 0.253}, "Bi": {"Vzz_1e21_V_per_m2": 3.54, "asymmetry": 0.0, "Vzz_axis": "along c (towards a neighbouring Ca)", "isotope": "209Bi", "quadrupole_coupling_size_MHz": 36.1, "highest_NQR_line_MHz": 6.01}}}, "structure": {"origin_choice": 2, "cell": {"a": 4.751, "c": 8.591}, "sites": [["Ca", "2a", 0.75, 0.25, 0], ["Ca", "2c", 0.25, 0.25, 0.352], ["Bi", "2c", 0.25, 0.25, 0.7284]], "relaxed_in": "r²SCAN+rVV10", "starting_structure": "a calculated one from the Alexandria database"}, "ground_state": {"method": "r²SCAN+rVV10", "program": "dft", "energy_above_hull_meV_per_atom": 56, "magnetic_order": "ferromagnetic", "kind_of_order_is_decided_in_this_method": false}, "notes_on_the_results": {"notes": ["By Löwdin's projections, Bi's p orbital along the axis of Vzz holds 1.40 electrons, and the two across it 1.41 each on average. These counts move charge from anions to cations, so they compare only between sites with like neighbours, and to about 0.03 electron. In our tests an imbalance of under 0.2 electron followed the gradient poorly.", "At Ca1 and Ca2, a coarser mesh of k-points may change the gradient by up to a quarter, or by 0.04 × 10²¹ V/m² where it is small.", "The remaining notes are on the crystal's structure and ground state.", "The crystal lies 56 meV per atom above another structure of this formula, one from the Materials Project in space group I4/mmm.", "The magnetic order is undecided, since the lowest states are too close to rank with confidence. DFT often gives a metal weak moments that the real one lacks, so this one's may not be real."]}, "run_times": {"this_property": ["r²SCAN+rVV10 single point with electric field gradients, 2 runs (6 atoms, spin-polarised, 800 eV cutoff): 38 s (968 k-points) and 2.9 min (2,016 k-points) on 16 vCPUs.", "r²SCAN+rVV10 single point (6 atoms, 512 k-points, spin-polarised): 35 s on 16 vCPUs (Intel Xeon).", "Together these used 65 vCPU-minutes."]}}